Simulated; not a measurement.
{"formula": "BaAl3Br12", "space_group": "R3c", "property": "Bader charges", "method": {"name": "r²SCAN+rVV10, with Bader's analysis of the density", "program": "our DFT code", "known_error": "In our tests on over 100 crystals, our DFT code's and VASP's mean charges of an element differed by 0.01 e in the median, and by about 0.3 e at most, in perchlorates, where our DFT code's match a calculation with all the electrons."}, "notes": ["Sites are numbered by element in the order of the structure's list, and are given only where an element's atoms differ by 0.05 e or more.", "A Bader charge is not an oxidation state: in a salt it's usually smaller, and in an alloy it also counts how the atoms share the space.", "Our own script averages the atoms' charges, and gives any maximum of the density on a bond between two like atoms of a non-metal or metalloid to those atoms.", "Electrons between the atoms, as in an electride, count as an atom's unless the density has a maximum there.", "The remaining notes are on the crystal's structure and ground state.", "Without a U, r²SCAN+rVV10 can turn an insulating oxide or halide with moments into a metal.", "r²SCAN+rVV10 can give a metal moments that are too large, or that the real one lacks, and can choose the wrong order."], "caution": "The crystal's structure or ground state is in some doubt; see the notes after the results.", "values": {"mean_charges_e": {"Ba": 1.57, "Al": 2.36, "Br": -0.72}, "charges_of_unlike_sites_e": {"Br1": -0.67, "Br2": -0.75, "Br3": -0.76, "Br4": -0.7}, "mean_basin_volumes_Å3": {"Ba": 26.5, "Al": 5.3, "Br": 41.1}}, "structure": {"cell": {"a": 11.463, "c": 33.781}, "sites": [["Ba", "6a", 0, 0, 0], ["Al", "18b", 0.0118, 0.3788, 0.2781], ["Br", "18b", 0.0437, 0.5255, 0.9526], ["Br", "18b", 0.0712, 0.5403, 0.7262], ["Br", "18b", 0.1183, 0.242, 0.9325], ["Br", "18b", 0.1718, 0.3175, 0.1681]], "relaxed_in": "r²SCAN+rVV10", "starting_structure": "a calculated one from the Alexandria database"}, "ground_state": {"method": "r²SCAN+rVV10", "program": "our DFT code", "energy_above_hull_meV_per_atom": 83, "magnetic_order": "ferromagnetic", "kind_of_order_is_decided_in_this_method": false}, "notes_on_the_results": {"notes": ["The basins leave out 16% of the cell, where the density is under 0.001 electrons per bohr³.", "The remaining notes are on the crystal's structure and ground state.", "The crystal's relaxation moved far from the starting structure.", "The magnetic order is undecided, since a rougher run with opposed spins, which are slight within the atomic spheres, ended near or below parallel spins and wasn't followed up.", "The ground state's Fermi level lies less than 0.1 eV below a gap of about 5.2 eV, with 2 holes between them for every 32 atoms."]}, "run_times": {"this_property": ["Our DFT code, r²SCAN+rVV10 single point with Bader charges (32 atoms, 108 k-points, spin-polarised): 3.9 min on 16 vCPUs (Intel Xeon)."]}}